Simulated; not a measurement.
{"formula": "BaGa2GeS6", "space_group": "P1", "property": "Raman spectrum", "method": {"name": "harmonic modes at Γ, from force constants, Born charges and Raman tensors by perturbation theory in r²SCAN, with Placzek's formula for a powder's areas at 532 nm and 300 K, off resonance", "program": "The DFT code, with our own scripts for the modes, their symmetries and their areas", "known_error": "In our tests on 40 insulators, half of 110 measured Raman lines were met within 1.4%, and nine in ten within 7%; the line of largest area was the one that is measured strongest in 8 of 10 crystals (whose spectra we took from memory), and no efficiency was set against a measured one."}, "notes": ["Strongest means of largest area. Widths aren't calculated, and a narrow line may stand taller.", "Only a few kinds of bond are examined in naming a mode's motion, so it may also stretch others.", "Stability away from Γ wasn't calculated.", "The remaining notes are on the crystal's structure and ground state.", "The gap in r²SCAN is typically 20 to 30% too narrow, by our tests."], "values": {"lines_allowed_by_symmetry": 27, "strongest_line_cm-1": 305, "strongest_line_percent_of_area": 31, "strongest_line_efficiency_1e-9_per_cm_per_sr": 1000, "total_efficiency_1e-9_per_cm_per_sr": 3400, "lines": [{"frequency_cm-1": 53, "symmetry": "A", "area_percent_of_strongest": 1, "kinetic_energy_and_motion": "Ba 74%"}, {"frequency_cm-1": 54, "symmetry": "A", "area_percent_of_strongest": 1, "kinetic_energy_and_motion": "Ba 74%"}, {"frequency_cm-1": 62, "symmetry": "A", "area_percent_of_strongest": 2, "kinetic_energy_and_motion": "Ba 72%"}, {"frequency_cm-1": 99, "symmetry": "A", "area_percent_of_strongest": 5, "kinetic_energy_and_motion": "Ga 43%, S 39%, Ge 17%"}, {"frequency_cm-1": 110, "symmetry": "A", "area_percent_of_strongest": 12, "kinetic_energy_and_motion": "S 47%, Ga 45%"}, {"frequency_cm-1": 116, "symmetry": "A", "area_percent_of_strongest": 11, "kinetic_energy_and_motion": "S 45%, Ga 32%, Ge 22%"}, {"frequency_cm-1": 125, "symmetry": "A", "area_percent_of_strongest": 5, "kinetic_energy_and_motion": "S 79%"}, {"frequency_cm-1": 134, "symmetry": "A", "area_percent_of_strongest": 5, "kinetic_energy_and_motion": "S 90%"}, {"frequency_cm-1": 136, "symmetry": "A", "area_percent_of_strongest": 7, "kinetic_energy_and_motion": "S 87%"}, {"frequency_cm-1": 156, "symmetry": "A", "area_percent_of_strongest": 7, "kinetic_energy_and_motion": "S 61%, Ga 36%"}, {"frequency_cm-1": 162, "symmetry": "A", "area_percent_of_strongest": 5, "kinetic_energy_and_motion": "S 50%, Ga 33%, Ge 17%"}, {"frequency_cm-1": 165, "symmetry": "A", "area_percent_of_strongest": 8, "kinetic_energy_and_motion": "S 51%, Ga 44%"}, {"frequency_cm-1": 174, "symmetry": "A", "area_percent_of_strongest": 14, "kinetic_energy_and_motion": "S 55%, Ga 29%, Ge 15%"}, {"frequency_cm-1": 181, "symmetry": "A", "area_percent_of_strongest": 15, "kinetic_energy_and_motion": "S 53%, Ge 30%, Ga 17%"}, {"frequency_cm-1": 194, "symmetry": "A", "area_percent_of_strongest": 26, "kinetic_energy_and_motion": "S 73%"}, {"frequency_cm-1": 305, "symmetry": "A", "area_percent_of_strongest": 100, "kinetic_energy_and_motion": "S 89%; stretches Ga–S"}, {"frequency_cm-1": 316, "symmetry": "A", "area_percent_of_strongest": 18, "kinetic_energy_and_motion": "S 81%; stretches Ga–S"}, {"frequency_cm-1": 322, "symmetry": "A", "area_percent_of_strongest": 5, "kinetic_energy_and_motion": "S 78%, Ga 19%; stretches Ga–S"}, {"frequency_cm-1": 329, "symmetry": "A", "area_percent_of_strongest": 5, "kinetic_energy_and_motion": "S 69%, Ga 31%; stretches Ga–S"}, {"frequency_cm-1": 337, "symmetry": "A", "area_percent_of_strongest": 8, "kinetic_energy_and_motion": "S 79%, Ga 18%; stretches Ga–S"}, {"frequency_cm-1": 358, "symmetry": "A", "area_percent_of_strongest": 2, "kinetic_energy_and_motion": "S 69%, Ga 30%; stretches Ga–S"}, {"frequency_cm-1": 369, "symmetry": "A", "area_percent_of_strongest": 3, "kinetic_energy_and_motion": "S 78%, Ga 18%; stretches Ga–S"}, {"frequency_cm-1": 371, "symmetry": "A", "area_percent_of_strongest": 10, "kinetic_energy_and_motion": "S 82%, Ga 15%; stretches Ga–S"}, {"frequency_cm-1": 376, "symmetry": "A", "area_percent_of_strongest": 29, "kinetic_energy_and_motion": "S 91%; stretches Ge–S and Ga–S"}, {"frequency_cm-1": 382, "symmetry": "A", "area_percent_of_strongest": 10, "kinetic_energy_and_motion": "S 74%, Ge 23%; stretches Ge–S"}, {"frequency_cm-1": 398, "symmetry": "A", "area_percent_of_strongest": 5, "kinetic_energy_and_motion": "S 71%, Ge 28%; stretches Ge–S"}, {"frequency_cm-1": 405, "symmetry": "A", "area_percent_of_strongest": 3, "kinetic_energy_and_motion": "S 69%, Ge 29%; stretches Ge–S"}], "optical_modes_by_where_symmetry_allows_them": {"Raman and infrared": "27A"}, "mean_electronic_permittivity": 5.29}, "structure": {"cell": {"a": 6.245, "b": 6.287, "c": 6.389, "alpha": 99.55, "beta": 102.36, "gamma": 99.21}, "sites": [["Ba", "1a", 0, 0, 0], ["Ga", "1a", 0.2026, 0.4759, 0.5876], ["Ga", "1a", 0.4652, 0.6126, 0.174], ["Ge", "1a", 0.6181, 0.1887, 0.4479], ["S", "1a", 0.1296, 0.5603, 0.2535], ["S", "1a", 0.2946, 0.1356, 0.5388], ["S", "1a", 0.4277, 0.7439, 0.8619], ["S", "1a", 0.5659, 0.2763, 0.1216], ["S", "1a", 0.748, 0.8777, 0.4159], ["S", "1a", 0.8837, 0.4138, 0.7164]], "relaxed_in": "r²SCAN", "starting_structure": "a calculated one from the Materials Project"}, "ground_state": {"method": "r²SCAN", "program": "dft", "energy_above_hull_meV_per_atom": 0, "magnetic_order": "none"}, "notes_on_the_results": {"notes": ["In the vibration at 305 cm⁻¹, with the largest move of an atom taken as 0.1 Å, the first-order changes of length include +0.01 to +0.03 Å for Ge–S (2.21 to 2.23 Å long), +0.01 to +0.12 Å for Ga–S (2.25 to 2.31 Å long, and changing most at 2.31) and −0.06 to +0.02 Å for Ba–S (3.43 to 3.93 Å long, and changing most at 3.54).", "For the three strongest lines, the sites with at least 15% of the kinetic energy are: S6 (37%) and S1 (20%) in the A line at 305 cm⁻¹; S4 (27%), S2 (23%) and S6 (19%) in the A line at 376 cm⁻¹; S4 (23%) and S2 (23%) in the A line at 194 cm⁻¹. An element's sites are numbered in the structure's order.", "Polar modes are given at their transverse frequencies, with only the Raman area that is scattered within about 15 cm⁻¹ of those. Their longitudinal and oblique waves scatter at other frequencies, up to 419 cm⁻¹, and are left out of the lines, the total and the shares."]}, "run_times": {"this_property": ["r²SCAN DFPT Γ-point phonons, permittivity and Born charges with their ground state (10 atoms, 48 k-points, further k-points of its own for the field's response): 5 s on one H100 GPU.", "r²SCAN DFPT Raman tensors and χ⁽²⁾ with their ground state (10 atoms, 3×3×3 k-mesh, 100-point k-mesh for the density and further k-points of its own for the field's response): 3.3 min on 16 vCPUs (AMD EPYC 9R45).", "Together these used 52 vCPU-minutes and 5 s of an H100."]}}